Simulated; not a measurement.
{"formula": "TeO2", "space_group": "P2_12_12_1", "property": "point defect", "of": {"defect": "O vacancy", "site": ["O", "4a", 0.2252, 0.3572, 0.5397]}, "method": {"name": "HSE06 supercell at one k-point, with the atoms held where r²SCAN left them after a search in PBEsol, and corrected for its size", "program": "VASP 6.6.1, with our DFT code for the band gap and the permittivities, and pydefect 0.10.1 for the correction", "known_error": "Seven anion vacancies' levels were 0.5 eV from measured ones on average."}, "notes": ["The study in r²SCAN has these doubts. A charge more negative than −2 would be unusual for this defect, and isn't counted. Its last electrons may be trapped on the host's atoms beside it. Whether a charge more negative than 0 is stable isn't known, since that turns on an energy that this method can't give. The hybrid ran only on its structures, so a level beside a charge of −4 isn't settled here either.", "Only the nearest neighbours are listed, so longer bonds may be left out.", "The remaining notes are on the crystal's structure and ground state.", "The gap in r²SCAN is typically 20 to 30% too narrow, by our tests.", "With spin–orbit coupling a gap in r²SCAN is usually too narrow, so it needn't be nearer the real one than the gap without."], "caution": "Some of these results are doubtful; see the notes after them.", "structure": {"cell": {"a": 4.433, "b": 4.882, "c": 8.785}, "sites": [["Te", "4a", 0.1184, 0.0321, 0.3975], ["O", "4a", 0.1712, 0.2464, 0.2246], ["O", "4a", 0.2252, 0.3572, 0.5397]], "relaxed_in": "r²SCAN", "starting_structure": "a measured one from the Crystallography Open Database"}, "values": {"host_band_gap_eV": 4.25, "stable_charges": [2, 0], "further_charges_may_be_stable": true, "transition_levels": [{"charges": "+2/0", "above_valence_band_eV": 2.02, "below_conduction_band_eV": 2.23}]}, "ground_state": {"method": "r²SCAN", "program": "our DFT code", "energy_above_hull_meV_per_atom": 0, "magnetic_order": "none"}, "notes_on_the_results": {"notes": ["Charges from +2 to −4 were calculated, in a supercell of 48 atoms whose images lie 9.8 Å apart. There, at one mean-value k-point, away from Γ, VASP relaxed 23 defect structures with PBEsol, and then, with r²SCAN, the best at each charge that the defect held. A relaxation stops, often at its first step in the second functional, once it is predicted to gain under 4 meV more in the first or 8 meV in the second, and that gain is counted. One that runs out of steps may have up to 50 meV left. The size correction (after Kumagai and Oba) uses a static permittivity of 11 to 22 by axis. Of two sites it is on the one that is lowest at a charge of +2, by 0.20 eV in PBEsol. Its other charges were started only there, and on another site its levels may differ.", "VASP then ran HSE06 on seven of the defect's structures and on the perfect cell, with the atoms held. Those are the states that were stable in r²SCAN or might become so, and the hybrid hasn't tested any other charge. The valence-band top is the perfect cell's highest level, moved by r²SCAN's step from its k-point to the true top, and the gap of 4.2 eV is HSE06's by our DFT code. These values leave out spin–orbit coupling, which narrows the ground state's gap by 0.13 eV.", "As the Fermi level rises through the gap, the defect's charge seems to go from +2 to 0, then −4. (+2/0) lies 2.02 eV above the valence-band top and 2.23 eV below the conduction-band bottom. It takes more than one electron at once (negative U), and there the charge +1 lies 0.18 eV higher. (0/−4) isn't settled, and came out 3.45 eV above the valence-band top and 0.80 eV below the conduction-band bottom. It takes more than one electron at once (negative U), and there the charge −1 lies 0.18 eV higher, −2 lies 0.09 eV higher and −3 lies 0.43 eV higher.", "Counting from the valence-band top, the study from r²SCAN's energies, in the same gap, has (+2/0) at 1.94 eV; (0/−4) at 3.35 eV. Not all of that study's levels are settled.", "At a charge of +2, one Te atom nearby moves 1.0 Å away from the site, and then has 3 O at 1.82 to 2.12 Å. At a charge of 0, its 2 nearest Te (at first 1.91 to 2.07 Å away) move by up to 0.3 Å inwards. At a charge of −4, one Te atom nearby moves 1.4 Å towards the site, and then has 2 O at 2.34 to 2.82 Å and 1 Te at 2.75 Å.", "At a charge of −4 at least one starting structure didn't settle, or rearranged the whole cell, and is left out.", "HSE06 often makes so wide a gap too narrow, by a few tenths of an eV or, in the widest, by over 2 eV, so levels may lie further from one edge or both than is given, and one just inside the true gap may be missed."]}, "run_times": {"this_property": ["Our DFT code, r²SCAN single point (12 atoms, 48 k-points): 8 s on 4 vCPUs (AMD EPYC).", "Our DFT code, HSE06 single point with band energies (12 atoms, 32 k-points, bands at 4 k-points): 43 s on 16 vCPUs (AMD EPYC).", "Our DFT code, r²SCAN single point with band energies (12 atoms, 108 k-points, bands at 4 k-points): 9 s on 4 vCPUs (AMD EPYC).", "Our DFT code, r²SCAN DFPT Γ-point phonons, permittivity and Born charges with their ground state (12 atoms, 48 k-points, further k-points of its own for the field's response): 21 s on 16 vCPUs (AMD EPYC).", "pydefect, finite-size charge corrections, 30 runs: 2 to 3 s each on 4 vCPUs, summing to 65 s.", "Its runs, timed or not, include those on the perfect crystal, and the semilocal search for the defect's structures."]}}